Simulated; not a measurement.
{"formula": "La3Au", "space_group": "Pnma", "property": "Bader charges", "method": {"name": "r²SCAN, with Bader's analysis of the density", "program": "our DFT code", "known_error": "In our tests on over 100 crystals, our DFT code's and VASP's mean charges of an element differed by 0.01 e in the median, and by about 0.3 e at most, in perchlorates, where our DFT code's match a calculation with all the electrons."}, "notes": ["Sites are numbered by element in the order of the structure's list, and are given only where an element's atoms differ by 0.05 e or more.", "A Bader charge is not an oxidation state: in a salt it's usually smaller, and in an alloy it also counts how the atoms share the space.", "Our own script averages the atoms' charges, and gives any maximum of the density on a bond between two like atoms of a non-metal or metalloid to those atoms.", "Electrons between the atoms, as in an electride, count as an atom's unless the density has a maximum there.", "The values leave out spin–orbit coupling."], "caution": "The crystal's structure or ground state is in some doubt; see the notes after the results.", "values": {"mean_charges_e": {"La": 0.68, "Au": -2.05}, "charges_of_unlike_sites_e": {"La1": 0.75, "La2": 0.65}, "mean_basin_volumes_Å3": {"La": 33.0, "Au": 36.3}}, "structure": {"cell": {"a": 7.386, "b": 10.58, "c": 6.918}, "sites": [["La", "4c", 0.0168, 0.25, 0.1409], ["La", "8d", 0.185, 0.0582, 0.6751], ["Au", "4c", 0.3882, 0.25, 0.9307]], "relaxed_in": "r²SCAN", "starting_structure": "a calculated one from the Alexandria database"}, "ground_state": {"method": "r²SCAN", "program": "our DFT code", "energy_above_hull_meV_per_atom": 17, "magnetic_order": "ferromagnetic", "kind_of_order_is_decided_in_this_method": false}, "notes_on_the_results": {"notes": ["The remaining notes are on the crystal's structure and ground state.", "The magnetic order is undecided, since the lowest states are too close to rank with confidence. DFT often gives a metal weak moments that the real one lacks, so this one's may not be real."]}, "run_times": {"this_property": ["Our DFT code, r²SCAN single point with Bader charges, 2 runs (16 atoms, 180 k-points, spin-polarised): 3.4 to 4.4 min each on 16 vCPUs (Intel Xeon)."]}}